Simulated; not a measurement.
{"formula": "Mg3Rh4Sn4", "space_group": "Immm", "property": "plasma frequency and Fermi velocity", "method": {"name": "r²SCAN", "program": "The DFT code and BoltzTraP2 26.3.1", "known_error": "In our tests on 28 metals, its plasma frequencies missed the measured ones by 13% in the median and were mostly too high, most of all in the magnets Fe and FeSn, at 1.7 and 2.6 times the measured."}, "notes": ["BoltzTraP2 interpolated the bands from 1258 irreducible k-points. The sums over the Fermi surface are at 300 K, without spin–orbit coupling. The plasma frequency is Drude's, unscreened. All electrons are taken to have one mean free path λ, which isn't calculated. Correlations that make electrons heavier are left out."], "structure": {"cell": {"a": 3.143, "b": 8.311, "c": 15.482}, "sites": [["Mg", "2a", 0, 0, 0], ["Mg", "4j", 0.5, 0, 0.4066], ["Rh", "4h", 0, 0.2201, 0.5], ["Rh", "4i", 0, 0, 0.2529], ["Sn", "8l", 0, 0.2979, 0.3371]], "relaxed_in": "r²SCAN", "starting_structure": "a calculated one from the Alexandria database"}, "values": {"plasma_frequency_eV": 3.57, "rms_fermi_velocity_1e5_m_per_s": 4.27, "resistivity_times_mean_free_path_1e-16_ohm_m2": 18.3, "lowest_plasma_frequency_eV": 3.21, "highest_plasma_frequency_eV": 3.9, "resistivity_times_mean_free_path_along_best_axis_1e-16_ohm_m2": 17.9, "resistivity_times_mean_free_path_along_worst_axis_1e-16_ohm_m2": 19.2}, "ground_state": {"method": "r²SCAN", "program": "dft", "energy_above_hull_meV_per_atom": 114, "magnetic_order": "none"}, "notes_on_the_results": {"notes": ["The plasma frequency is 3.90 eV along c, 3.58 along b and 3.21 along a, with a root mean square of 3.57. On their own k-mesh, these sums have 0.49 states per eV and atom at the Fermi level.", "The resistivity times λ is 17.9 × 10⁻¹⁶ Ω m² along b, 17.9 along c and 19.2 along a, with a harmonic mean of 18.3."]}, "run_times": {"this_property": ["r²SCAN single point with band energies, 7 runs (11 atoms, 225 k-points): from 15 s (bands at 181 k-points) to 72 s (bands at 1,258 k-points) on 16 vCPUs, summing to 3.0 min.", "BoltzTraP2, band interpolation and Boltzmann transport, 4 runs (11 atoms): from 5 s (6 bands, 181 irreducible k-points) to 14 s (7 bands, 1,258 irreducible k-points) on 4 vCPUs (AMD EPYC), summing to 32 s.", "Together these used 51 vCPU-minutes."]}}